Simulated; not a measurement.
{"formula": "C13H18N2O4", "space_group": "Cc", "property": "band gap under pressure", "method": {"name": "r²SCAN+rVV10, from cells of slightly less and more volume with the shape and atoms relaxed, at 0 K", "program": "dft", "known_error": "In our tests of r²SCAN on nine mostly stiff crystals without moments, the gap's dE/d ln V was on average 1.0 eV from the measured one and its dE/dP 7 meV per GPa, though a soft crystal's error per GPa can be many times that."}, "notes": ["Its molecules, chains or layers are only weakly bound to one another, so the modulus, and any slope per GPa, is rough.", "The remaining notes are on the crystal's structure and ground state.", "In a crystal of molecules, the gap in r²SCAN+rVV10 was typically 35 to 45% narrower than by G₀W₀ in our tests."], "caution": "Some of these results are doubtful; see the notes after them.", "structure": {"cell": {"a": 11.342, "b": 12.901, "c": 8.939, "beta": 96.65}, "sites": [["C", "4a", 0, 0.0426, 0], ["C", "4a", -0.0031, 0.2457, 0.107], ["C", "4a", 0.0507, 0.1236, 0.9235], ["C", "4a", 0.0488, 0.2237, 0.9741], ["C", "4a", 0.1918, 0.1784, 0.5881], ["C", "4a", 0.2388, 0.1881, 0.4387], ["C", "4a", 0.2396, 0.2843, 0.3673], ["C", "4a", 0.2826, 0.2944, 0.2291], ["C", "4a", 0.2834, 0.1021, 0.3684], ["C", "4a", 0.3267, 0.2085, 0.1588], ["C", "4a", 0.3271, 0.1122, 0.2304], ["C", "4a", 0.3713, 0.2185, 0.0087], ["C", "4a", 0.4504, 0.4335, 0.6277], ["H", "4a", 0.0278, 0.4014, 0.1178], ["H", "4a", 0.0253, 0.433, 0.5303], ["H", "4a", 0.0912, 0.1067, 0.8224], ["H", "4a", 0.0858, 0.2872, 0.9153], ["H", "4a", 0.0955, 0.1897, 0.5759], ["H", "4a", 0.1337, 0.456, 0.6572], ["H", "4a", 0.1654, 0.4765, 0.9132], ["H", "4a", 0.2114, 0.1021, 0.6375], ["H", "4a", 0.206, 0.3519, 0.4207], ["H", "4a", 0.23, 0.2373, 0.6675], ["H", "4a", 0.2594, 0.3937, 0.8821], ["H", "4a", 0.281, 0.3694, 0.1743], ["H", "4a", 0.2861, 0.0268, 0.4232], ["H", "4a", 0.3618, 0.0452, 0.1769], ["H", "4a", 0.408, 0.4895, 0.6941], ["H", "4a", 0.4172, 0.3197, 0.7819], ["H", "4a", 0.4585, 0.1515, 0.7682], ["H", "4a", 0.4987, 0.4633, 0.9609], ["O", "4a", 0.0925, 0.4798, 0.5599], ["O", "4a", 0.205, 0.4452, 0.8322], ["O", "4a", 0.3679, 0.3073, 0.9468], ["O", "4a", 0.4107, 0.139, 0.9495], ["N", "4a", -0.0104, 0.3395, 0.1653], ["N", "4a", 0.4511, 0.335, 0.6792]], "relaxed_in": "r²SCAN+rVV10", "starting_structure": "a measured one from the Crystallography Open Database"}, "values": {"gap_slope_with_pressure_meV_per_GPa": -58.4, "gap_slope_with_log_volume_eV": 0.66, "least_direct_gap_slope_with_log_volume_eV": 0.69, "hydrostatic_bulk_modulus_GPa": 11.3}, "ground_state": {"method": "r²SCAN+rVV10", "program": "dft", "energy_above_hull_meV_per_atom": 116, "band_gap_eV": 3.28, "magnetic_order": "none"}, "notes_on_the_results": {"notes": ["With 2% less and more volume (steps of 0.02 in ln V), and the shape and atoms relaxed, the pressure changes by +0.25 and −0.21 GPa, which is a bulk modulus of 11.3 GPa. Each 1% of volume changes a by 0.79%, b by 0.15% and c by 0.06%, and the angles too.", "The r²SCAN+rVV10 gap changes by −11 meV when squeezed and by +15 meV when stretched, so dE/d ln V is 0.66 eV and dE/dP is −58.4 meV per GPa.", "The least direct gap changes by −12 meV when squeezed and by +16 meV when stretched, so its dE/d ln V is 0.69 eV and its dE/dP is −61.0 meV per GPa.", "A slope of under 1 eV in the volume is within the method's error, so even its sign is unsure.", "The remaining notes are on the crystal's structure and ground state.", "Its volume ends 9% smaller and its cell's a ends 7% shorter than in the measured structure from which it began. The calculation leaves out thermal and zero-point expansion."]}, "run_times": {"this_property": ["r²SCAN+rVV10 relaxation in a fixed cell, 9 runs (74 atoms, 75 k-points): from 26 s (1 step) to 5.7 min (10 steps) on 16 vCPUs, summing to 20 min.", "r²SCAN+rVV10 single point with band energies, 3 runs (74 atoms, 18 k-points, bands at 39 k-points): 33 to 50 s each on 16 vCPUs (Intel Xeon), summing to 2.1 min.", "Together these used 6.0 vCPU-hours."]}}